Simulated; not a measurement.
{"series": "N going under hexagonal MoSi₂(10-11)", "what_changes": "the coverage", "about": "These values are gathered from the members' own records, and the series may have further members that aren't given here. A pair of members is compared in the methods that have both. The methods disagree on it if two put it in opposite orders, each by more than any stated margin, and it's otherwise too close to tell if one is within that margin. Signs are counted likewise. A percentage is null where the mean size is within the margin. Agreement between methods doesn't show that they're right.", "quantities": [{"quantity": "the shallow state's energy over that on the face, in eV", "methods_and_checks": ["Plane-wave PAW DFT in VASP 6.6.1, with its usual datasets at 450 eV. rev-vdW-DF2 made the structures, from the proposals of the learned potential PET-MAD. RPBE, BEEF-vdW and r²SCAN+rVV10 are single points on those, with all lengths scaled to each one's own lattice. The face is an ideal one, in a small cell with no other defect, and energies are electronic unless they say otherwise. The shallow zone is the first 2 to 3 Å under the face, and the deep one the next as many. The values are for one atom going under, while any others stay on the face. Our check against measurements, mostly quoted ones, had only lone atoms in pure metals, with no halogen and only two on a lattice site. It added the interstitials' zero-point energies. For the deepest H's energy against the enthalpy of solution in the bulk, in 14 cases (H), rev-vdW-DF2 was off by a mean 0.11 eV (24% of their mean size), and by 21% in the changes between them, which met our mark. The first figure is 42% in RPBE, 52% in BEEF-vdW and 23% in r²SCAN+rVV10. For the face's state against the deepest, beside the enthalpy of segregation, in 15 cases (C, S, Si and H), rev-vdW-DF2 was off by a mean 0.29 eV (23% of their mean size), and by 56% in the changes between them, which missed our mark. The first figure is 25% in RPBE, 25% in BEEF-vdW and 30% in r²SCAN+rVV10. Those on a lattice site were off by 0.70 eV (50%) and 0.75 eV (79%), against measurements that we had marked beforehand as weak. For the barriers against measured ones, most of which are of diffusion in the bulk and were set beside the inner hop's, in 15 cases (C, H, N and O), rev-vdW-DF2 was off by a mean 0.24 eV (18% of their mean size), and by 34% in the changes between them, which missed our mark. The first figure is 17% in RPBE, 19% in BEEF-vdW and 19% in r²SCAN+rVV10."], "members": [{"member": "1.4 on each nm²", "rev-vdW-DF2": 1.03, "RPBE": 1.2, "BEEF-vdW": 1.15, "r²SCAN+rVV10": 1.16}, {"member": "5.6 on each nm²", "note": "The layer has rebuilt the face, with one of the film's atoms 1.4 Å off its clean site. The film's sites are counted from that form, and other such forms may be lower. The state on the face isn't the lowest that was found. A structure with a further guest on another site lies 0.10 eV lower, in rev-vdW-DF2 on the structures' mesh, and such structures weren't sought for themselves. The shallow state isn't the lowest that was found. A structure with a further guest on another site lies 0.04 eV lower, in rev-vdW-DF2 on the structures' mesh, and such structures weren't sought for themselves. The top before the shallow state has a whole plane of the film shifted sideways by 0.6 Å, so its energy may depend on the slab's size. The top before the shallow state may be too high, as another route couldn't be settled in DFT. Its proposed saddle didn't converge. The top before the deep state may be too high, as another route couldn't be settled in DFT. The path has a hump, at which no saddle was found.", "rev-vdW-DF2": 0.67, "RPBE": 0.64, "BEEF-vdW": 0.71, "r²SCAN+rVV10": 0.66}, {"member": "9.8 on each nm²", "note": "The layer has rebuilt the face, with one of the film's atoms 1.8 Å off its clean site. The film's sites are counted from that form, and other such forms may be lower. The shallow state has a whole plane of the film shifted sideways by 0.3 Å, so its energy may depend on the slab's size. The deep state has a whole plane of the film shifted sideways by 0.3 Å, so its energy may depend on the slab's size. The top before the shallow state has a whole plane of the film shifted sideways by 0.3 Å, so its energy may depend on the slab's size. The top before the shallow state is mainly a motion of other atoms than the one that goes in, so its prefactors are rough.", "rev-vdW-DF2": -0.03, "RPBE": -0.02, "BEEF-vdW": -0.08, "r²SCAN+rVV10": -0.09}], "agreement": {"margin": 0.05, "all methods": {"on_each_member's_sign": {"agree": 2, "disagree": 0, "too_close_to_tell": 1}, "on_each_pair's_order": {"agree": 3, "disagree": 0}}, "RPBE against rev-vdW-DF2": {"on_each_member's_sign": {"agree": 2, "disagree": 0, "too_close_to_tell": 1}, "on_each_pair's_order": {"agree": 3, "disagree": 0}, "mean_difference": 0.05, "mean_absolute_difference_as_percent_of_the_mean_size": 12.1, "mean_absolute_difference_in_changes_between_members_as_percent_of_their_mean_size": 18.9}, "BEEF-vdW against rev-vdW-DF2": {"on_each_member's_sign": {"agree": 2, "disagree": 0, "too_close_to_tell": 1}, "on_each_pair's_order": {"agree": 3, "disagree": 0}, "mean_difference": 0.0367, "mean_absolute_difference_as_percent_of_the_mean_size": 12.1, "mean_absolute_difference_in_changes_between_members_as_percent_of_their_mean_size": 16.0}, "r²SCAN+rVV10 against rev-vdW-DF2": {"on_each_member's_sign": {"agree": 2, "disagree": 0, "too_close_to_tell": 1}, "on_each_pair's_order": {"agree": 3, "disagree": 0}, "mean_difference": 0.02, "mean_absolute_difference_as_percent_of_the_mean_size": 11.6, "mean_absolute_difference_in_changes_between_members_as_percent_of_their_mean_size": 17.9}}}, {"quantity": "the deep state's energy over that on the face, in eV", "methods_and_checks": ["Plane-wave PAW DFT in VASP 6.6.1, with its usual datasets at 450 eV. rev-vdW-DF2 made the structures, from the proposals of the learned potential PET-MAD. RPBE, BEEF-vdW and r²SCAN+rVV10 are single points on those, with all lengths scaled to each one's own lattice. The face is an ideal one, in a small cell with no other defect, and energies are electronic unless they say otherwise. The shallow zone is the first 2 to 3 Å under the face, and the deep one the next as many. The values are for one atom going under, while any others stay on the face. Our check against measurements, mostly quoted ones, had only lone atoms in pure metals, with no halogen and only two on a lattice site. It added the interstitials' zero-point energies. For the deepest H's energy against the enthalpy of solution in the bulk, in 14 cases (H), rev-vdW-DF2 was off by a mean 0.11 eV (24% of their mean size), and by 21% in the changes between them, which met our mark. The first figure is 42% in RPBE, 52% in BEEF-vdW and 23% in r²SCAN+rVV10. For the face's state against the deepest, beside the enthalpy of segregation, in 15 cases (C, S, Si and H), rev-vdW-DF2 was off by a mean 0.29 eV (23% of their mean size), and by 56% in the changes between them, which missed our mark. The first figure is 25% in RPBE, 25% in BEEF-vdW and 30% in r²SCAN+rVV10. Those on a lattice site were off by 0.70 eV (50%) and 0.75 eV (79%), against measurements that we had marked beforehand as weak. For the barriers against measured ones, most of which are of diffusion in the bulk and were set beside the inner hop's, in 15 cases (C, H, N and O), rev-vdW-DF2 was off by a mean 0.24 eV (18% of their mean size), and by 34% in the changes between them, which missed our mark. The first figure is 17% in RPBE, 19% in BEEF-vdW and 19% in r²SCAN+rVV10."], "members": [{"member": "1.4 on each nm²", "rev-vdW-DF2": 2.34, "RPBE": 2.57, "BEEF-vdW": 2.6, "r²SCAN+rVV10": 2.53}, {"member": "5.6 on each nm²", "note": "The layer has rebuilt the face, with one of the film's atoms 1.4 Å off its clean site. The film's sites are counted from that form, and other such forms may be lower. The state on the face isn't the lowest that was found. A structure with a further guest on another site lies 0.10 eV lower, in rev-vdW-DF2 on the structures' mesh, and such structures weren't sought for themselves. The shallow state isn't the lowest that was found. A structure with a further guest on another site lies 0.04 eV lower, in rev-vdW-DF2 on the structures' mesh, and such structures weren't sought for themselves. The top before the shallow state has a whole plane of the film shifted sideways by 0.6 Å, so its energy may depend on the slab's size. The top before the shallow state may be too high, as another route couldn't be settled in DFT. Its proposed saddle didn't converge. The top before the deep state may be too high, as another route couldn't be settled in DFT. The path has a hump, at which no saddle was found.", "rev-vdW-DF2": 2.28, "RPBE": 2.25, "BEEF-vdW": 2.41, "r²SCAN+rVV10": 2.49}, {"member": "9.8 on each nm²", "note": "The layer has rebuilt the face, with one of the film's atoms 1.8 Å off its clean site. The film's sites are counted from that form, and other such forms may be lower. The shallow state has a whole plane of the film shifted sideways by 0.3 Å, so its energy may depend on the slab's size. The deep state has a whole plane of the film shifted sideways by 0.3 Å, so its energy may depend on the slab's size. The top before the shallow state has a whole plane of the film shifted sideways by 0.3 Å, so its energy may depend on the slab's size. The top before the shallow state is mainly a motion of other atoms than the one that goes in, so its prefactors are rough.", "rev-vdW-DF2": 2.27, "RPBE": 2.36, "BEEF-vdW": 2.39, "r²SCAN+rVV10": 2.45}], "agreement": {"margin": 0.05, "all methods": {"on_each_member's_sign": {"agree": 3, "disagree": 0}, "on_each_pair's_order": {"agree": 1, "disagree": 0, "too_close_to_tell": 2}}, "RPBE against rev-vdW-DF2": {"on_each_member's_sign": {"agree": 3, "disagree": 0}, "on_each_pair's_order": {"agree": 2, "disagree": 0, "too_close_to_tell": 1}, "mean_difference": 0.0967, "mean_absolute_difference_as_percent_of_the_mean_size": 5.1, "mean_absolute_difference_in_changes_between_members_as_percent_of_their_mean_size": null}, "BEEF-vdW against rev-vdW-DF2": {"on_each_member's_sign": {"agree": 3, "disagree": 0}, "on_each_pair's_order": {"agree": 2, "disagree": 0, "too_close_to_tell": 1}, "mean_difference": 0.17, "mean_absolute_difference_as_percent_of_the_mean_size": 7.4, "mean_absolute_difference_in_changes_between_members_as_percent_of_their_mean_size": null}, "r²SCAN+rVV10 against rev-vdW-DF2": {"on_each_member's_sign": {"agree": 3, "disagree": 0}, "on_each_pair's_order": {"agree": 1, "disagree": 0, "too_close_to_tell": 2}, "mean_difference": 0.193, "mean_absolute_difference_as_percent_of_the_mean_size": 8.4, "mean_absolute_difference_in_changes_between_members_as_percent_of_their_mean_size": null}}}, {"quantity": "the barrier from the face to the shallow state, in eV", "methods_and_checks": ["Plane-wave PAW DFT in VASP 6.6.1, with its usual datasets at 450 eV. rev-vdW-DF2 made the structures, from the proposals of the learned potential PET-MAD. RPBE, BEEF-vdW and r²SCAN+rVV10 are single points on those, with all lengths scaled to each one's own lattice. The face is an ideal one, in a small cell with no other defect, and energies are electronic unless they say otherwise. The shallow zone is the first 2 to 3 Å under the face, and the deep one the next as many. The values are for one atom going under, while any others stay on the face. Our check against measurements, mostly quoted ones, had only lone atoms in pure metals, with no halogen and only two on a lattice site. It added the interstitials' zero-point energies. For the deepest H's energy against the enthalpy of solution in the bulk, in 14 cases (H), rev-vdW-DF2 was off by a mean 0.11 eV (24% of their mean size), and by 21% in the changes between them, which met our mark. The first figure is 42% in RPBE, 52% in BEEF-vdW and 23% in r²SCAN+rVV10. For the face's state against the deepest, beside the enthalpy of segregation, in 15 cases (C, S, Si and H), rev-vdW-DF2 was off by a mean 0.29 eV (23% of their mean size), and by 56% in the changes between them, which missed our mark. The first figure is 25% in RPBE, 25% in BEEF-vdW and 30% in r²SCAN+rVV10. Those on a lattice site were off by 0.70 eV (50%) and 0.75 eV (79%), against measurements that we had marked beforehand as weak. For the barriers against measured ones, most of which are of diffusion in the bulk and were set beside the inner hop's, in 15 cases (C, H, N and O), rev-vdW-DF2 was off by a mean 0.24 eV (18% of their mean size), and by 34% in the changes between them, which missed our mark. The first figure is 17% in RPBE, 19% in BEEF-vdW and 19% in r²SCAN+rVV10."], "members": [{"member": "1.4 on each nm²", "rev-vdW-DF2": 1.2, "RPBE": 1.32, "BEEF-vdW": 1.29, "r²SCAN+rVV10": 1.31}, {"member": "5.6 on each nm²", "note": "The layer has rebuilt the face, with one of the film's atoms 1.4 Å off its clean site. The film's sites are counted from that form, and other such forms may be lower. The state on the face isn't the lowest that was found. A structure with a further guest on another site lies 0.10 eV lower, in rev-vdW-DF2 on the structures' mesh, and such structures weren't sought for themselves. The shallow state isn't the lowest that was found. A structure with a further guest on another site lies 0.04 eV lower, in rev-vdW-DF2 on the structures' mesh, and such structures weren't sought for themselves. The top before the shallow state has a whole plane of the film shifted sideways by 0.6 Å, so its energy may depend on the slab's size. The top before the shallow state may be too high, as another route couldn't be settled in DFT. Its proposed saddle didn't converge. The top before the deep state may be too high, as another route couldn't be settled in DFT. The path has a hump, at which no saddle was found.", "RPBE": 1.0, "BEEF-vdW": 1.14}]}, {"quantity": "the barrier from the shallow state to the deep state, in eV", "methods_and_checks": ["Plane-wave PAW DFT in VASP 6.6.1, with its usual datasets at 450 eV. rev-vdW-DF2 made the structures, from the proposals of the learned potential PET-MAD. RPBE, BEEF-vdW and r²SCAN+rVV10 are single points on those, with all lengths scaled to each one's own lattice. The face is an ideal one, in a small cell with no other defect, and energies are electronic unless they say otherwise. The shallow zone is the first 2 to 3 Å under the face, and the deep one the next as many. The values are for one atom going under, while any others stay on the face. Our check against measurements, mostly quoted ones, had only lone atoms in pure metals, with no halogen and only two on a lattice site. It added the interstitials' zero-point energies. For the deepest H's energy against the enthalpy of solution in the bulk, in 14 cases (H), rev-vdW-DF2 was off by a mean 0.11 eV (24% of their mean size), and by 21% in the changes between them, which met our mark. The first figure is 42% in RPBE, 52% in BEEF-vdW and 23% in r²SCAN+rVV10. For the face's state against the deepest, beside the enthalpy of segregation, in 15 cases (C, S, Si and H), rev-vdW-DF2 was off by a mean 0.29 eV (23% of their mean size), and by 56% in the changes between them, which missed our mark. The first figure is 25% in RPBE, 25% in BEEF-vdW and 30% in r²SCAN+rVV10. Those on a lattice site were off by 0.70 eV (50%) and 0.75 eV (79%), against measurements that we had marked beforehand as weak. For the barriers against measured ones, most of which are of diffusion in the bulk and were set beside the inner hop's, in 15 cases (C, H, N and O), rev-vdW-DF2 was off by a mean 0.24 eV (18% of their mean size), and by 34% in the changes between them, which missed our mark. The first figure is 17% in RPBE, 19% in BEEF-vdW and 19% in r²SCAN+rVV10."], "members": [{"member": "5.6 on each nm²", "note": "The layer has rebuilt the face, with one of the film's atoms 1.4 Å off its clean site. The film's sites are counted from that form, and other such forms may be lower. The state on the face isn't the lowest that was found. A structure with a further guest on another site lies 0.10 eV lower, in rev-vdW-DF2 on the structures' mesh, and such structures weren't sought for themselves. The shallow state isn't the lowest that was found. A structure with a further guest on another site lies 0.04 eV lower, in rev-vdW-DF2 on the structures' mesh, and such structures weren't sought for themselves. The top before the shallow state has a whole plane of the film shifted sideways by 0.6 Å, so its energy may depend on the slab's size. The top before the shallow state may be too high, as another route couldn't be settled in DFT. Its proposed saddle didn't converge. The top before the deep state may be too high, as another route couldn't be settled in DFT. The path has a hump, at which no saddle was found.", "rev-vdW-DF2": 2.17, "RPBE": 2.22, "BEEF-vdW": 2.33, "r²SCAN+rVV10": 2.6}, {"member": "9.8 on each nm²", "note": "The layer has rebuilt the face, with one of the film's atoms 1.8 Å off its clean site. The film's sites are counted from that form, and other such forms may be lower. The shallow state has a whole plane of the film shifted sideways by 0.3 Å, so its energy may depend on the slab's size. The deep state has a whole plane of the film shifted sideways by 0.3 Å, so its energy may depend on the slab's size. The top before the shallow state has a whole plane of the film shifted sideways by 0.3 Å, so its energy may depend on the slab's size. The top before the shallow state is mainly a motion of other atoms than the one that goes in, so its prefactors are rough.", "rev-vdW-DF2": 2.51, "RPBE": 2.61, "BEEF-vdW": 2.7, "r²SCAN+rVV10": 2.82}], "agreement": {"margin": 0.05, "all methods": {"on_each_member's_sign": {"agree": 2, "disagree": 0}, "on_each_pair's_order": {"agree": 1, "disagree": 0}}, "RPBE against rev-vdW-DF2": {"on_each_member's_sign": {"agree": 2, "disagree": 0}, "on_each_pair's_order": {"agree": 1, "disagree": 0}, "mean_difference": 0.075, "mean_absolute_difference_as_percent_of_the_mean_size": 3.2, "mean_absolute_difference_in_changes_between_members_as_percent_of_their_mean_size": 14.7}, "BEEF-vdW against rev-vdW-DF2": {"on_each_member's_sign": {"agree": 2, "disagree": 0}, "on_each_pair's_order": {"agree": 1, "disagree": 0}, "mean_difference": 0.175, "mean_absolute_difference_as_percent_of_the_mean_size": 7.5, "mean_absolute_difference_in_changes_between_members_as_percent_of_their_mean_size": 8.8}, "r²SCAN+rVV10 against rev-vdW-DF2": {"on_each_member's_sign": {"agree": 2, "disagree": 0}, "on_each_pair's_order": {"agree": 1, "disagree": 0}, "mean_difference": 0.37, "mean_absolute_difference_as_percent_of_the_mean_size": 15.8, "mean_absolute_difference_in_changes_between_members_as_percent_of_their_mean_size": 35.3}}}]}